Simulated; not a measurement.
{"formula": "BaPt2Bi2", "space_group": "I4/mmm", "property": "Bader charges", "method": {"name": "r²SCAN+rVV10, with Bader's analysis of the density", "program": "our DFT code", "known_error": "In our tests on over 100 crystals, our DFT code's and VASP's mean charges of an element differed by 0.01 e in the median, and by about 0.3 e at most, in perchlorates, where our DFT code's match a calculation with all the electrons."}, "notes": ["A Bader charge is not an oxidation state: in a salt it's usually smaller, and in an alloy it also counts how the atoms share the space.", "Our own script averages the atoms' charges, and gives any maximum of the density on a bond between two like atoms of a non-metal or metalloid to those atoms.", "Electrons between the atoms, as in an electride, count as an atom's unless the density has a maximum there.", "The values leave out spin–orbit coupling."], "structure": {"cell": {"a": 4.962, "c": 10.601}, "sites": [["Ba", "2a", 0, 0, 0], ["Pt", "4e", 0, 0, 0.3731], ["Bi", "4d", 0, 0.5, 0.25]], "relaxed_in": "r²SCAN+rVV10", "starting_structure": "a calculated one from the Alexandria database"}, "values": {"mean_charges_e": {"Ba": 1.3, "Pt": -0.95, "Bi": 0.3}, "mean_basin_volumes_Å3": {"Ba": 26.5, "Pt": 26.6, "Bi": 25.4}}, "ground_state": {"method": "r²SCAN+rVV10", "program": "our DFT code", "energy_above_hull_meV_per_atom": 75, "magnetic_order": "none"}, "notes_on_the_results": {"notes": ["The remaining notes are on the crystal's structure and ground state.", "The crystal lies 75 meV per atom above another structure of this formula, one built by analogy with a form of BaPd₂Bi₂, in space group P2_1/m.", "Spin–orbit coupling takes the ground state's density of states at the Fermi level from 0.45 to 0.56 per eV per atom."]}, "run_times": {"this_property": ["Our DFT code, r²SCAN+rVV10 single point with Bader charges (5 atoms, 800 k-points): 31 s on 4 vCPUs (Intel Xeon)."]}}